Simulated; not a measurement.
{"series": "AlN with 4 Mg on cation sites and 4 X on cation sites, in a cell of 48 formula units, as a film at +3% strain", "what_changes": "the element X", "about": "These values are gathered from the members' own records, and the series may have further members that aren't given here. A pair of members is compared in the methods that have both. The methods disagree on it if two put it in opposite orders, each by more than any stated margin, and it's otherwise too close to tell if one is within that margin. Signs are counted likewise. A percentage is null where the mean size is within the margin. Agreement between methods doesn't show that they're right.", "quantities": [{"quantity": "the wurtzite phase's gap, in eV", "methods_and_checks": ["DFT, from structures that the learned potential PET-MAD proposed. Each semilocal functional has its own relaxations, and any other method is a single point on those of r²SCAN+rVV10. A film is a bulk cell, strained from its own composition's stress-free wurtzite phase. The gap counts a defect's level. The nearest checks against measurements follow. The HSE06 gap, against AlScN, AlBN, AlYN and ZnMgO films: 12% off on 13 values (mark 10%); the changes are 39% off; 7 of 8 go the right way. This missed our marks."], "members": [{"member": "Ti", "r²SCAN+rVV10": 2.09, "r²SCAN": 2.1, "PBEsol": 1.8, "LDA": 1.77, "HSE06": 3.03}, {"member": "Zr", "r²SCAN+rVV10": 2.76, "r²SCAN": 2.79, "PBEsol": 2.34, "LDA": 2.32, "HSE06": 3.57}, {"member": "Hf", "r²SCAN+rVV10": 3.05, "r²SCAN": 3.08, "PBEsol": 2.6, "LDA": 2.58, "HSE06": 3.83}, {"member": "Si", "r²SCAN+rVV10": 3.67, "r²SCAN": 3.69, "PBEsol": 2.99, "LDA": 3.23, "HSE06": 4.44}], "agreement": {"margin": 0.03, "all methods": {"on_each_member's_sign": {"agree": 4, "disagree": 0}, "on_each_pair's_order": {"agree": 6, "disagree": 0}}, "r²SCAN against r²SCAN+rVV10": {"on_each_member's_sign": {"agree": 4, "disagree": 0}, "on_each_pair's_order": {"agree": 6, "disagree": 0}, "mean_difference": 0.0225, "mean_absolute_difference_as_percent_of_the_mean_size": 0.8, "mean_absolute_difference_in_changes_between_members_as_percent_of_their_mean_size": 1.4}, "PBEsol against r²SCAN+rVV10": {"on_each_member's_sign": {"agree": 4, "disagree": 0}, "on_each_pair's_order": {"agree": 6, "disagree": 0}, "mean_difference": -0.46, "mean_absolute_difference_as_percent_of_the_mean_size": 15.9, "mean_absolute_difference_in_changes_between_members_as_percent_of_their_mean_size": 23.9}, "LDA against r²SCAN+rVV10": {"on_each_member's_sign": {"agree": 4, "disagree": 0}, "on_each_pair's_order": {"agree": 6, "disagree": 0}, "mean_difference": -0.417, "mean_absolute_difference_as_percent_of_the_mean_size": 14.4, "mean_absolute_difference_in_changes_between_members_as_percent_of_their_mean_size": 8.9}, "HSE06 against r²SCAN+rVV10": {"on_each_member's_sign": {"agree": 4, "disagree": 0}, "on_each_pair's_order": {"agree": 6, "disagree": 0}, "mean_difference": 0.825, "mean_absolute_difference_as_percent_of_the_mean_size": 28.5, "mean_absolute_difference_in_changes_between_members_as_percent_of_their_mean_size": 10.7}}}, {"quantity": "the barrier to uniform reversal by the layered hexagonal structure, in meV per formula unit", "methods_and_checks": ["DFT, from structures that the learned potential PET-MAD proposed. Each semilocal functional has its own relaxations, and any other method is a single point on those of r²SCAN+rVV10. A film is a bulk cell, strained from its own composition's stress-free wurtzite phase. A barrier is its top over the starting state, so it leaves out the larger climb from any lower structure on the way. Barriers have no measured values. The nearest checks against measurements follow, for r²SCAN+rVV10. The steepest slope of a uniform reversal's energy against its polarisation, in stress-free cells, against alloy films' coercive fields: 4.0 times as large on 9 values (mark 50%). This missed our marks. In clamped AlScN it's 6 times. Films switch by nuclei and moving walls. That slope's relative changes, against those of coercive fields: the changes are 39% off; 12 of 14 go the right way. This met our marks."], "members": [{"member": "Ti", "r²SCAN+rVV10": 121.9, "r²SCAN": 131.1, "PBEsol": 94.9, "LDA": 88.4, "HSE06": 122.3}, {"member": "Zr", "r²SCAN+rVV10": 136.5, "r²SCAN": 144.6, "PBEsol": 107.7, "LDA": 104.0, "HSE06": 134.3}, {"member": "Hf", "r²SCAN+rVV10": 132.9, "r²SCAN": 141.6, "PBEsol": 106.3, "LDA": 102.3, "HSE06": 135.3}, {"member": "Si", "r²SCAN+rVV10": 209.2, "r²SCAN": 218.2, "PBEsol": 178.3, "LDA": 175.1, "HSE06": 208.3}], "agreement": {"margin": 2.0, "all methods": {"on_each_member's_sign": {"agree": 4, "disagree": 0}, "on_each_pair's_order": {"agree": 5, "disagree": 0, "too_close_to_tell": 1}}, "r²SCAN against r²SCAN+rVV10": {"on_each_member's_sign": {"agree": 4, "disagree": 0}, "on_each_pair's_order": {"agree": 6, "disagree": 0}, "mean_difference": 8.75, "mean_absolute_difference_as_percent_of_the_mean_size": 5.8, "mean_absolute_difference_in_changes_between_members_as_percent_of_their_mean_size": 1.4}, "PBEsol against r²SCAN+rVV10": {"on_each_member's_sign": {"agree": 4, "disagree": 0}, "on_each_pair's_order": {"agree": 5, "disagree": 0, "too_close_to_tell": 1}, "mean_difference": -28.3, "mean_absolute_difference_as_percent_of_the_mean_size": 18.9, "mean_absolute_difference_in_changes_between_members_as_percent_of_their_mean_size": 5.5}, "LDA against r²SCAN+rVV10": {"on_each_member's_sign": {"agree": 4, "disagree": 0}, "on_each_pair's_order": {"agree": 5, "disagree": 0, "too_close_to_tell": 1}, "mean_difference": -32.7, "mean_absolute_difference_as_percent_of_the_mean_size": 21.8, "mean_absolute_difference_in_changes_between_members_as_percent_of_their_mean_size": 4.3}, "HSE06 against r²SCAN+rVV10": {"on_each_member's_sign": {"agree": 4, "disagree": 0}, "on_each_pair's_order": {"agree": 5, "disagree": 0, "too_close_to_tell": 1}, "mean_difference": -0.075, "mean_absolute_difference_as_percent_of_the_mean_size": 1.0, "mean_absolute_difference_in_changes_between_members_as_percent_of_their_mean_size": 5.7}}}, {"quantity": "the barrier on the lowest free path found, in meV per formula unit", "methods_and_checks": ["DFT, from structures that the learned potential PET-MAD proposed. Each semilocal functional has its own relaxations, and any other method is a single point on those of r²SCAN+rVV10. A film is a bulk cell, strained from its own composition's stress-free wurtzite phase. A barrier is its top over the starting state, so it leaves out the larger climb from any lower structure on the way. On a free path the rows of atoms needn't reverse in step, so its barrier depends on the cell's size. The main method is r²SCAN+rVV10. The other methods have only the saddle that is highest in the main one. Barriers have no measured values. The nearest checks against measurements follow, for r²SCAN+rVV10. The steepest slope of a uniform reversal's energy against its polarisation, in stress-free cells, against alloy films' coercive fields: 4.0 times as large on 9 values (mark 50%). This missed our marks. In clamped AlScN it's 6 times. Films switch by nuclei and moving walls. That slope's relative changes, against those of coercive fields: the changes are 39% off; 12 of 14 go the right way. This met our marks."], "members": [{"member": "Ti", "r²SCAN+rVV10": 66.7, "r²SCAN": 64.9, "PBEsol": 63.0, "LDA": 64.7, "HSE06": 64.7}, {"member": "Zr", "r²SCAN+rVV10": 63.8, "r²SCAN": 62.5, "PBEsol": 60.4, "LDA": 61.4, "HSE06": 62.4}, {"member": "Hf", "r²SCAN+rVV10": 65.4, "r²SCAN": 64.2, "PBEsol": 61.7, "LDA": 63.0, "HSE06": 64.0}, {"member": "Si", "r²SCAN+rVV10": 72.6, "r²SCAN": 70.2, "PBEsol": 69.3, "LDA": 71.5, "HSE06": 70.4}], "agreement": {"margin": 2.0, "all methods": {"on_each_member's_sign": {"agree": 4, "disagree": 0}, "on_each_pair's_order": {"agree": 4, "disagree": 0, "too_close_to_tell": 2}}, "r²SCAN against r²SCAN+rVV10": {"on_each_member's_sign": {"agree": 4, "disagree": 0}, "on_each_pair's_order": {"agree": 4, "disagree": 0, "too_close_to_tell": 2}, "mean_difference": -1.67, "mean_absolute_difference_as_percent_of_the_mean_size": 2.5, "mean_absolute_difference_in_changes_between_members_as_percent_of_their_mean_size": 14.8}, "PBEsol against r²SCAN+rVV10": {"on_each_member's_sign": {"agree": 4, "disagree": 0}, "on_each_pair's_order": {"agree": 4, "disagree": 0, "too_close_to_tell": 2}, "mean_difference": -3.53, "mean_absolute_difference_as_percent_of_the_mean_size": 5.3, "mean_absolute_difference_in_changes_between_members_as_percent_of_their_mean_size": 5.4}, "LDA against r²SCAN+rVV10": {"on_each_member's_sign": {"agree": 4, "disagree": 0}, "on_each_pair's_order": {"agree": 4, "disagree": 0, "too_close_to_tell": 2}, "mean_difference": -1.97, "mean_absolute_difference_as_percent_of_the_mean_size": 2.9, "mean_absolute_difference_in_changes_between_members_as_percent_of_their_mean_size": 15.5}, "HSE06 against r²SCAN+rVV10": {"on_each_member's_sign": {"agree": 4, "disagree": 0}, "on_each_pair's_order": {"agree": 4, "disagree": 0, "too_close_to_tell": 2}, "mean_difference": -1.75, "mean_absolute_difference_as_percent_of_the_mean_size": 2.6, "mean_absolute_difference_in_changes_between_members_as_percent_of_their_mean_size": 10.8}}}, {"quantity": "the polarisation that reverses by the layered hexagonal structure, in μC/cm²", "methods_and_checks": ["DFT, from structures that the learned potential PET-MAD proposed. Each semilocal functional has its own relaxations, and any other method is a single point on those of r²SCAN+rVV10. A film is a bulk cell, strained from its own composition's stress-free wurtzite phase. The nearest checks against measurements follow, for r²SCAN+rVV10. The polarisation, against the remanent one of AlScN, AlBN, AlYN, AlGdN, GaScN and ZnMgO films: 7% off on 15 values (mark 10%); the changes are 37% off; 6 of 6 go the right way. This met our marks."], "members": [{"member": "Ti", "r²SCAN+rVV10": 112.7, "r²SCAN": 113.2, "PBEsol": 110.3, "LDA": 111.2}, {"member": "Zr", "r²SCAN+rVV10": 106.9, "r²SCAN": 107.4, "PBEsol": 104.3, "LDA": 105.2}, {"member": "Hf", "r²SCAN+rVV10": 107.2, "r²SCAN": 107.7, "PBEsol": 104.8, "LDA": 105.9}, {"member": "Si", "r²SCAN+rVV10": 121.1, "r²SCAN": 121.2, "PBEsol": 119.3, "LDA": 120.9}], "agreement": {"margin": 0.3, "all methods": {"on_each_member's_sign": {"agree": 4, "disagree": 0}, "on_each_pair's_order": {"agree": 5, "disagree": 0, "too_close_to_tell": 1}}, "r²SCAN against r²SCAN+rVV10": {"on_each_member's_sign": {"agree": 4, "disagree": 0}, "on_each_pair's_order": {"agree": 5, "disagree": 0, "too_close_to_tell": 1}, "mean_difference": 0.4, "mean_absolute_difference_as_percent_of_the_mean_size": 0.4, "mean_absolute_difference_in_changes_between_members_as_percent_of_their_mean_size": 2.5}, "PBEsol against r²SCAN+rVV10": {"on_each_member's_sign": {"agree": 4, "disagree": 0}, "on_each_pair's_order": {"agree": 5, "disagree": 0, "too_close_to_tell": 1}, "mean_difference": -2.3, "mean_absolute_difference_as_percent_of_the_mean_size": 2.1, "mean_absolute_difference_in_changes_between_members_as_percent_of_their_mean_size": 5.0}, "LDA against r²SCAN+rVV10": {"on_each_member's_sign": {"agree": 4, "disagree": 0}, "on_each_pair's_order": {"agree": 5, "disagree": 0, "too_close_to_tell": 1}, "mean_difference": -1.17, "mean_absolute_difference_as_percent_of_the_mean_size": 1.0, "mean_absolute_difference_in_changes_between_members_as_percent_of_their_mean_size": 9.8}}}]}